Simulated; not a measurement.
{"material": "Pnma GeSe(100) on Pmc2₁ ScAlN₂(100) [wurtzite (11-20)]", "family": "junctions of semiconductors and insulators", "design": {"substrate": "ScAlN2", "film": "GeSe", "fit": 1}, "method": "One abrupt interface between two stoichiometric slabs in vacuum, at 0 K, with the film strained to the substrate. Indices are on the axes of each space group's standard setting. Each crystal was relaxed beforehand in r²SCAN+rVV10 in VASP. The learned potential PET-MAD ranked its faces and endings, and with D3 chose the arrangement, and but for magnetic metals and some other magnets set the film's thinning and inner displacements and each slab's far face, which DFT holds as they are. r²SCAN+rVV10 in our DFT code (PAW, 480 eV, dipole correction) relaxed up to 6 Å on each side of the interface, and the same atoms of each slab alone, for up to three pairs of endings. The values are those of the pair with the highest work of separation less the cost of its two cuts, which is the potential's less what the bare slabs gain in DFT. Band edges are those of the unstrained bulk crystals in HSE06, plus any spin–orbit shift from r²SCAN in VASP, lined up by the atoms' potentials in each slab's middle, and followed to the interface along any field there.", "check_against_measurements": {"summary": "The valence offsets were compared with published measurements on 103 pairs, whatever face was measured, and the conduction offsets on 40, many of them derived from measured gaps. They were 0.91 and 0.93 eV off (root mean square). Half of the valence offsets were within 0.38 eV, but 19 missed by over 1 eV, and the worst by 3.9 eV. Sorted afterwards, those with a face that is said to be made neutral by a partly filled plane, or with a warning of a field, did no better than predicting no change, and those with a gap of over 6 eV were about 1.2 eV off. The work and the dipole are unchecked. About a fifth of the library was added after this comparison: most of its magnets, ordered alloys and semimetals, every crystal of over 24 atoms, and those with Pr, Nd or a noble gas.", "properties": {"valence offset": {"bar": "missed, with a mean error in a change of 0.92 eV, against a bar of 0.35 and 1.76 for predicting no change", "least_change_taken_as_resolved": "0.95 eV"}, "conduction offset": {"bar": "missed, with a mean error in a change of 0.70 eV, against a bar of 0.35 and 1.42 for predicting no change", "least_change_taken_as_resolved": "0.95 eV"}}}, "warnings": ["Under this face, ScAlN₂'s ordered cell has planes with unlike shares of Sc and Al, where a random alloy's are alike. So its bare levels and the values belong to this ordering and ending, and needn't be the alloy's.", "ScAlN₂ is a small ordered cell, which stands for a crystal whose mixed atoms are usually disordered. Its gap and band edges may differ from a random one's by a few tenths of an eV.", "Nothing tests how far the two crystals would react in time, or whether this interface could be grown. Other faces, endings or oxygen contents can give very different values."], "caution": "Some of these results are doubtful; see the notes after them.", "substrate": {"formula": "ScAlN2", "space_group": "Pmc2_1", "lattice_lengths_A": [3.322, 5.916, 4.934], "face": "(100)", "cells_in_the_ending": 1, "outer_planes_before_relaxing": "Sc₂N₂, Al₂N₂ at 1.7 Å", "on_the_relaxed_bare_face": "each element's outermost atom lies at a depth of 0.0 Å for Sc, 0.1 Å for N and 1.7 Å for Al", "hse06_gap_eV": 4.21, "r2scan_rvv10_gap_without_spin_orbit_coupling_eV": 3.37, "spin_orbit_coupling_included": false, "bare_ionisation_energy_eV": 3.92, "bare_electron_affinity_eV": -0.29}, "film": {"formula": "GeSe", "space_group": "Pnma", "lattice_lengths_A": [10.904, 3.785, 4.571], "face": "(100)", "cells_in_the_ending": 1, "outer_planes_before_relaxing": "GeSe, GeSe at 2.6 Å", "on_the_relaxed_bare_face": "each element's outermost atom lies at a depth of 0.0 Å for Ge and 0.2 Å for Se", "note": "The lattice lengths are the unstrained crystal's, and the bare levels the strained film's.", "hse06_gap_eV": 1.33, "r2scan_rvv10_gap_without_spin_orbit_coupling_eV": 1.04, "spin_orbit_coupling_included": true, "bare_ionisation_energy_eV": 4.98, "bare_electron_affinity_eV": 3.65}, "fit": "5 cells of GeSe(100) on 3 of ScAlN₂(100), with [011] along [010], in 87.6 Å² and 244 atoms; the film is strained by +1.8% and −0.5% in the plane and −0.2% along its normal", "values": {"valence_offset_eV": 1.55, "conduction_offset_eV": -1.33, "work_of_separation_J_per_m2": 1.31, "shortest_distance_across_A": 1.91, "interface_dipole_eV": 2.61, "alignment": "straddling (type I), with the lower conduction edge in GeSe and the higher valence edge in GeSe"}, "standard_errors": {}, "definitions": {"valence_offset_eV": "The film's valence edge less the substrate's.", "conduction_offset_eV": "The film's conduction edge less the substrate's.", "work_of_separation_J_per_m2": "The energy to part the interface into two relaxed slabs, with the film still strained.", "shortest_distance_across_A": "The shortest distance between an atom of the substrate and one of the film.", "interface_dipole_eV": "How far joining raises the film's levels against the substrate's, from where a common vacuum level puts them."}, "search": ["the learned potential PET-MAD, with D3's dispersion, relaxed 32 placings of 2 pairs of endings, and has a work of separation of 1.30 J/m² for this one", "ScAlN₂ ends, before relaxing and in one cell of its face, in Sc₂N₂, Al₂N₂ at 1.7 Å", "GeSe ends, before relaxing and in one cell of its face, in GeSe, GeSe at 2.6 Å", "ScAlN₂'s indices are on its ordered cell's axes, and its (100) is the (11-20) face of its parent wurtzite"], "other_endings": ["in the same DFT with ScAlN₂ ending in Al₂N₂, Sc₂N₂ at 1.7 Å, which ranks 0.27 J/m² behind: valence offset +1.28 eV, conduction offset −1.60 eV, dipole −0.57 eV and work of separation 1.05 J/m², with a bare ionisation energy of 6.84 eV for ScAlN₂ and Ge–N nearest across (its joined cell's furthest atom, of Se, moved 1.88 Å; less sure, for a rearranged joined cell and the start of a reaction or of mixing)"], "bonding": "shortest distance across 1.91 Å (Ge–N, the film's atom first); contacts within 1.17 times their covalent radii and 0.7 Å of both atoms' shortest: Ge–N 4.6 per nm² at 1.91–1.96 Å, Se–Sc 8.0 per nm² at 2.60–3.15 Å, Ge–Sc 2.3 per nm² at 2.95–3.01 Å", "structure": {"cell_A": [[0.0, 5.916, 0.0], [-14.802, 0.0, 0.0], [0.0, 0.0, 60.48]], "symbols": "Al Al N N Sc Sc N N Al Al N N Sc Sc N N Al Al N N Sc Sc N N Al Al N N Sc Sc N N Al Al N N Sc Sc N N Al Al N N Sc Sc N N Al Al N N Sc Sc N N Al Al N N Sc Sc N N Al Al N N Sc Sc N N Al Al N N Sc Sc N N Al Al N N Sc Sc N N Al Al N N Sc Sc N N Al Al N N Sc Sc N N Al Al N N Sc Sc N N Al Al N N Sc Sc N N Al Al N N Sc Sc N N Al Al N N Sc Sc N N Al Al N N Sc Sc N N Ge Se Se Ge Ge Se Se Ge Ge Se Se Ge Ge Se Se Ge Ge Se Se Ge Ge Se Se Ge Ge Se Se Ge Ge Se Se Ge Ge Se Se Ge Ge Se Se Ge Ge Se Se Ge Ge Se Se Ge Ge Se Se Ge Ge Se Se Ge Ge Se Se Ge Ge Se Se Ge Ge Se Se Ge Ge Se Se Ge Ge Se Se Ge Ge Se Se Ge Ge Se Se Ge Ge Se Se Ge Ge Se Se Ge Ge Se Se Ge Ge Se Se Ge", "substrate_atoms": 144, "positions_from_the_learned_potential_A": [[-7.23, 3.69, 7.85], [-9.7, 2.23, 7.85], [-5.48, 3.84, 7.54], [-7.95, 2.08, 7.54], [-4.95, 4.91, 9.15], [-7.41, 1.0, 9.15], [-7.74, 4.82, 9.24], [-5.27, 1.1, 9.24], [-7.31, 3.89, 10.89], [-9.78, 2.03, 10.89], [-5.43, 3.8, 10.84], [-7.9, 2.11, 10.84], [-4.94, 4.88, 12.52], [-7.4, 1.04, 12.52], [-7.71, 4.83, 12.52], [-5.24, 1.09, 12.52], [-7.31, 3.9, 14.18], [-9.78, 2.01, 14.18], [-5.43, 3.78, 14.18], [-7.9, 2.13, 14.18], [-4.94, 4.88, 15.84], [-7.4, 1.04, 15.84], [-7.71, 4.83, 15.84], [-5.24, 1.09, 15.84], [-7.31, 3.9, 17.5], [-9.78, 2.01, 17.5], [-5.43, 3.78, 17.5], [-7.9, 2.13, 17.5], [-4.94, 4.88, 19.17], [-7.4, 1.04, 19.17], [-7.71, 4.83, 19.17], [-5.24, 1.09, 19.17], [-7.31, 3.9, 20.83], [-9.78, 2.01, 20.83], [-5.43, 3.78, 20.83], [-7.9, 2.13, 20.83], [-4.99, 4.87, 22.51], [-7.39, 1.06, 22.47], [-7.66, 4.84, 22.5], [-5.22, 1.1, 22.49], [-7.3, 3.91, 24.17], [-9.8, 2.05, 24.11], [-5.41, 3.82, 24.3], [-7.91, 2.15, 24.13], [-4.64, 4.9, 25.93], [-7.56, 0.96, 25.74], [-7.94, 4.83, 25.72], [-5.4, 0.97, 25.64], [-2.3, 3.69, 7.85], [-4.77, 2.23, 7.85], [-0.55, 3.84, 7.54], [-3.02, 2.08, 7.54], [-0.01, 4.91, 9.15], [-2.48, 1.0, 9.15], [-2.8, 4.82, 9.24], [-0.34, 1.1, 9.24], [-2.38, 3.89, 10.89], [-4.85, 2.03, 10.89], [-0.5, 3.8, 10.84], [-2.96, 2.11, 10.84], [-0.0, 4.88, 12.52], [-2.47, 1.04, 12.52], [-2.77, 4.83, 12.52], [-0.31, 1.09, 12.52], [-2.38, 3.9, 14.18], [-4.84, 2.01, 14.18], [-0.5, 3.78, 14.18], [-2.96, 2.13, 14.18], [-0.0, 4.88, 15.84], [-2.47, 1.04, 15.84], [-2.77, 4.83, 15.84], [-0.31, 1.09, 15.84], [-2.38, 3.9, 17.5], [-4.84, 2.01, 17.5], [-0.5, 3.78, 17.5], [-2.96, 2.13, 17.5], [-0.0, 4.88, 19.17], [-2.47, 1.04, 19.17], [-2.77, 4.83, 19.17], [-0.31, 1.09, 19.17], [-2.38, 3.9, 20.83], [-4.84, 2.01, 20.83], [-0.5, 3.78, 20.83], [-2.96, 2.13, 20.83], [-0.01, 4.89, 22.49], [-2.52, 1.03, 22.51], [-2.83, 4.83, 22.42], [-0.36, 1.07, 22.41], [-2.41, 3.92, 24.01], [-4.85, 2.02, 24.14], [-0.53, 3.73, 24.15], [-2.97, 2.15, 24.25], [-0.54, 4.74, 25.91], [-2.28, 1.17, 25.94], [-2.64, 5.08, 25.49], [-0.23, 0.85, 25.52], [-12.17, 3.69, 7.85], [-14.64, 2.23, 7.85], [-10.42, 3.84, 7.54], [-12.88, 2.08, 7.54], [-9.88, 4.91, 9.15], [-12.35, 1.0, 9.15], [-12.67, 4.82, 9.24], [-10.2, 1.1, 9.24], [-12.25, 3.89, 10.89], [-14.71, 2.03, 10.89], [-10.36, 3.8, 10.84], [-12.83, 2.11, 10.84], [-9.87, 4.88, 12.52], [-12.34, 1.04, 12.52], [-12.64, 4.83, 12.52], [-10.18, 1.09, 12.52], [-12.24, 3.9, 14.18], [-14.71, 2.01, 14.18], [-10.36, 3.78, 14.18], [-12.83, 2.13, 14.18], [-9.87, 4.88, 15.84], [-12.34, 1.04, 15.84], [-12.64, 4.83, 15.84], [-10.18, 1.09, 15.84], [-12.24, 3.9, 17.5], [-14.71, 2.01, 17.5], [-10.36, 3.78, 17.5], [-12.83, 2.13, 17.5], [-9.87, 4.88, 19.17], [-12.34, 1.04, 19.17], [-12.64, 4.83, 19.17], [-10.18, 1.09, 19.17], [-12.24, 3.9, 20.83], [-14.71, 2.01, 20.83], [-10.36, 3.78, 20.83], [-12.83, 2.13, 20.83], [-9.83, 4.88, 22.47], [-12.32, 1.02, 22.49], [-12.67, 4.83, 22.47], [-10.17, 1.07, 22.49], [-12.29, 3.87, 24.08], [-14.74, 1.97, 24.01], [-10.41, 3.8, 24.12], [-12.85, 2.09, 24.18], [-10.12, 4.94, 25.77], [-12.94, 0.96, 25.91], [-12.54, 4.86, 25.71], [-10.07, 1.13, 25.78], [-13.01, 0.88, 52.94], [-10.45, 1.03, 52.72], [-13.42, 0.46, 50.48], [-13.01, 3.86, 50.26], [-12.23, 1.82, 47.48], [-11.82, 5.23, 47.2], [-14.78, 4.63, 44.99], [-12.23, 4.78, 44.71], [-12.99, 0.87, 42.04], [-10.44, 1.01, 41.76], [-13.4, 0.42, 39.55], [-12.99, 3.83, 39.27], [-12.23, 1.82, 36.6], [-11.82, 5.23, 36.32], [-14.78, 4.63, 34.11], [-12.23, 4.78, 33.83], [-12.62, 1.12, 31.37], [-10.19, 1.23, 30.94], [-13.12, 0.41, 28.58], [-12.66, 4.06, 27.46], [-1.17, 3.25, 52.94], [-13.41, 3.4, 52.72], [-1.57, 2.82, 50.48], [-1.17, 0.31, 50.26], [-0.39, 4.19, 47.48], [-14.78, 1.68, 47.2], [-2.94, 1.08, 44.99], [-0.39, 1.23, 44.71], [-1.15, 3.23, 42.04], [-13.4, 3.37, 41.76], [-1.56, 2.79, 39.55], [-1.15, 0.28, 39.27], [-0.39, 4.19, 36.6], [-14.78, 1.68, 36.32], [-2.94, 1.08, 34.11], [-0.39, 1.23, 33.83], [-0.82, 3.41, 30.78], [-13.15, 3.46, 30.77], [-1.23, 2.99, 28.13], [-0.84, 0.49, 28.43], [-7.09, 2.06, 52.94], [-4.53, 2.21, 52.72], [-7.5, 1.64, 50.48], [-7.09, 5.04, 50.26], [-6.31, 3.0, 47.48], [-5.9, 0.5, 47.2], [-8.86, 5.82, 44.99], [-6.31, 0.04, 44.71], [-7.07, 2.05, 42.04], [-4.52, 2.19, 41.76], [-7.48, 1.6, 39.55], [-7.07, 5.01, 39.27], [-6.31, 3.0, 36.6], [-5.9, 0.5, 36.32], [-8.86, 5.82, 34.11], [-6.31, 0.04, 33.83], [-6.7, 2.5, 31.6], [-4.38, 2.69, 30.77], [-7.51, 1.34, 28.3], [-7.57, 4.47, 27.6], [-4.13, 5.61, 52.94], [-1.57, 5.76, 52.72], [-4.53, 5.19, 50.48], [-4.13, 2.68, 50.26], [-3.35, 0.64, 47.48], [-2.94, 4.05, 47.2], [-5.9, 3.45, 44.99], [-3.35, 3.59, 44.71], [-4.11, 5.6, 42.04], [-1.56, 5.74, 41.76], [-4.52, 5.15, 39.55], [-4.11, 2.64, 39.27], [-3.35, 0.64, 36.6], [-2.94, 4.05, 36.32], [-5.9, 3.45, 34.11], [-3.35, 3.59, 33.83], [-3.93, 0.26, 30.89], [-1.27, 0.17, 30.8], [-4.03, 0.06, 28.33], [-5.17, 1.97, 27.3], [-10.05, 4.43, 52.94], [-7.49, 4.58, 52.72], [-10.46, 4.0, 50.48], [-10.05, 1.49, 50.26], [-9.27, 5.37, 47.48], [-8.86, 2.86, 47.2], [-11.82, 2.27, 44.99], [-9.27, 2.41, 44.71], [-10.03, 4.42, 42.04], [-7.48, 4.56, 41.76], [-10.44, 3.97, 39.55], [-10.03, 1.46, 39.27], [-9.27, 5.37, 36.6], [-8.86, 2.86, 36.32], [-11.82, 2.27, 34.11], [-9.27, 2.41, 33.83], [-9.68, 4.83, 31.61], [-7.31, 4.77, 30.89], [-10.08, 4.18, 28.27], [-10.1, 1.5, 27.66]], "relaxed_positions_A": [[-7.23, 3.69, 7.85], [-9.7, 2.23, 7.85], [-5.48, 3.84, 7.54], [-7.95, 2.08, 7.54], [-4.95, 4.91, 9.15], [-7.41, 1.0, 9.15], [-7.74, 4.82, 9.24], [-5.27, 1.1, 9.24], [-7.31, 3.89, 10.89], [-9.78, 2.03, 10.89], [-5.43, 3.8, 10.84], [-7.9, 2.11, 10.84], [-4.94, 4.88, 12.52], [-7.4, 1.04, 12.52], [-7.71, 4.83, 12.52], [-5.24, 1.09, 12.52], [-7.31, 3.9, 14.18], [-9.78, 2.01, 14.18], [-5.43, 3.78, 14.18], [-7.9, 2.13, 14.18], [-4.94, 4.88, 15.84], [-7.4, 1.04, 15.84], [-7.71, 4.83, 15.84], [-5.24, 1.09, 15.84], [-7.31, 3.9, 17.5], [-9.78, 2.01, 17.5], [-5.43, 3.78, 17.5], [-7.9, 2.13, 17.5], [-4.94, 4.88, 19.17], [-7.4, 1.04, 19.17], [-7.71, 4.83, 19.17], [-5.24, 1.09, 19.17], [-7.31, 3.9, 20.83], [-9.78, 2.01, 20.83], [-5.43, 3.78, 20.83], [-7.9, 2.13, 20.83], [-4.98, 4.87, 22.52], [-7.39, 1.06, 22.48], [-7.67, 4.85, 22.49], [-5.23, 1.1, 22.48], [-7.3, 3.92, 24.15], [-9.82, 2.05, 24.1], [-5.42, 3.82, 24.28], [-7.93, 2.17, 24.12], [-4.66, 4.9, 25.94], [-7.59, 0.99, 25.74], [-7.95, 4.86, 25.68], [-5.43, 0.95, 25.62], [-2.3, 3.69, 7.85], [-4.77, 2.23, 7.85], [-0.55, 3.84, 7.54], [-3.02, 2.08, 7.54], [-0.01, 4.91, 9.15], [-2.48, 1.0, 9.15], [-2.8, 4.82, 9.24], [-0.34, 1.1, 9.24], [-2.38, 3.89, 10.89], [-4.85, 2.03, 10.89], [-0.5, 3.8, 10.84], [-2.96, 2.11, 10.84], [-0.0, 4.88, 12.52], [-2.47, 1.04, 12.52], [-2.77, 4.83, 12.52], [-0.31, 1.09, 12.52], [-2.38, 3.9, 14.18], [-4.84, 2.01, 14.18], [-0.5, 3.78, 14.18], [-2.96, 2.13, 14.18], [-0.0, 4.88, 15.84], [-2.47, 1.04, 15.84], [-2.77, 4.83, 15.84], [-0.31, 1.09, 15.84], [-2.38, 3.9, 17.5], [-4.84, 2.01, 17.5], [-0.5, 3.78, 17.5], [-2.96, 2.13, 17.5], [-0.0, 4.88, 19.17], [-2.47, 1.04, 19.17], [-2.77, 4.83, 19.17], [-0.31, 1.09, 19.17], [-2.38, 3.9, 20.83], [-4.84, 2.01, 20.83], [-0.5, 3.78, 20.83], [-2.96, 2.13, 20.83], [-0.03, 4.88, 22.51], [-2.53, 1.03, 22.53], [-2.83, 4.83, 22.42], [-0.36, 1.07, 22.41], [-2.42, 3.92, 24.02], [-4.86, 2.02, 24.15], [-0.53, 3.73, 24.15], [-2.98, 2.15, 24.25], [-0.54, 4.74, 25.92], [-2.28, 1.17, 25.95], [-2.66, 5.1, 25.48], [-0.23, 0.84, 25.51], [-12.17, 3.69, 7.85], [-14.64, 2.23, 7.85], [-10.42, 3.84, 7.54], [-12.88, 2.08, 7.54], [-9.88, 4.91, 9.15], [-12.35, 1.0, 9.15], [-12.67, 4.82, 9.24], [-10.2, 1.1, 9.24], [-12.25, 3.89, 10.89], [-14.71, 2.03, 10.89], [-10.36, 3.8, 10.84], [-12.83, 2.11, 10.84], [-9.87, 4.88, 12.52], [-12.34, 1.04, 12.52], [-12.64, 4.83, 12.52], [-10.18, 1.09, 12.52], [-12.24, 3.9, 14.18], [-14.71, 2.01, 14.18], [-10.36, 3.78, 14.18], [-12.83, 2.13, 14.18], [-9.87, 4.88, 15.84], [-12.34, 1.04, 15.84], [-12.64, 4.83, 15.84], [-10.18, 1.09, 15.84], [-12.24, 3.9, 17.5], [-14.71, 2.01, 17.5], [-10.36, 3.78, 17.5], [-12.83, 2.13, 17.5], [-9.87, 4.88, 19.17], [-12.34, 1.04, 19.17], [-12.64, 4.83, 19.17], [-10.18, 1.09, 19.17], [-12.24, 3.9, 20.83], [-14.71, 2.01, 20.83], [-10.36, 3.78, 20.83], [-12.83, 2.13, 20.83], [-9.85, 4.88, 22.48], [-12.34, 1.02, 22.5], [-12.69, 4.83, 22.46], [-10.19, 1.07, 22.48], [-12.3, 3.87, 24.07], [-14.74, 1.97, 24.02], [-10.42, 3.8, 24.11], [-12.86, 2.09, 24.18], [-10.12, 4.93, 25.78], [-12.94, 0.97, 25.93], [-12.59, 4.86, 25.68], [-10.1, 1.13, 25.77], [-12.92, 0.94, 52.91], [-10.36, 1.09, 52.69], [-13.32, 0.51, 50.45], [-12.92, 3.92, 50.23], [-12.14, 1.88, 47.45], [-11.72, 5.28, 47.17], [-14.68, 4.69, 44.96], [-12.13, 4.83, 44.68], [-12.9, 0.92, 42.01], [-10.35, 1.06, 41.73], [-13.31, 0.48, 39.52], [-12.9, 3.88, 39.24], [-12.14, 1.88, 36.57], [-11.72, 5.28, 36.29], [-14.68, 4.69, 34.08], [-12.13, 4.83, 33.8], [-12.58, 1.17, 31.54], [-10.17, 1.24, 30.99], [-13.13, 0.35, 28.58], [-12.65, 4.05, 27.42], [-1.07, 3.3, 52.91], [-13.32, 3.45, 52.69], [-1.48, 2.88, 50.45], [-1.08, 0.37, 50.23], [-0.3, 4.24, 47.45], [-14.68, 1.74, 47.17], [-2.84, 1.14, 44.96], [-0.29, 1.28, 44.68], [-1.05, 3.29, 42.01], [-13.31, 3.43, 41.73], [-1.47, 2.84, 39.52], [-1.05, 0.33, 39.24], [-0.3, 4.24, 36.57], [-14.68, 1.74, 36.29], [-2.84, 1.14, 34.08], [-0.29, 1.28, 33.8], [-0.81, 3.39, 30.8], [-13.13, 3.45, 30.77], [-1.18, 3.0, 28.14], [-0.82, 0.48, 28.43], [-7.0, 2.12, 52.91], [-4.44, 2.27, 52.69], [-7.4, 1.69, 50.45], [-7.0, 5.1, 50.23], [-6.22, 3.06, 47.45], [-5.8, 0.55, 47.17], [-8.76, 5.87, 44.96], [-6.21, 0.1, 44.68], [-6.97, 2.11, 42.01], [-4.43, 2.25, 41.73], [-7.39, 1.66, 39.52], [-6.97, 5.07, 39.24], [-6.22, 3.06, 36.57], [-5.8, 0.55, 36.29], [-8.76, 5.87, 34.08], [-6.21, 0.1, 33.8], [-6.66, 2.52, 31.64], [-4.35, 2.68, 30.78], [-7.52, 1.31, 28.32], [-7.56, 4.49, 27.55], [-4.03, 5.67, 52.91], [-1.48, 5.82, 52.69], [-4.44, 5.24, 50.45], [-4.04, 2.73, 50.23], [-3.26, 0.69, 47.45], [-2.84, 4.1, 47.17], [-5.8, 3.51, 44.96], [-3.25, 3.65, 44.68], [-4.01, 5.65, 42.01], [-1.47, 5.8, 41.73], [-4.43, 5.21, 39.52], [-4.01, 2.7, 39.24], [-3.26, 0.69, 36.57], [-2.84, 4.1, 36.29], [-5.8, 3.51, 34.08], [-3.25, 3.65, 33.8], [-3.94, 0.23, 30.9], [-1.28, 0.11, 30.8], [-4.02, 0.06, 28.33], [-5.19, 1.95, 27.29], [-9.96, 4.49, 52.91], [-7.4, 4.64, 52.69], [-10.36, 4.06, 50.45], [-9.96, 1.55, 50.23], [-9.18, 5.43, 47.45], [-8.76, 2.92, 47.17], [-11.72, 2.32, 44.96], [-9.17, 2.47, 44.68], [-9.93, 4.47, 42.01], [-7.39, 4.61, 41.73], [-10.35, 4.03, 39.52], [-9.94, 1.52, 39.24], [-9.18, 5.43, 36.57], [-8.76, 2.92, 36.29], [-11.72, 2.32, 34.08], [-9.17, 2.47, 33.8], [-9.63, 4.85, 31.68], [-7.27, 4.79, 30.91], [-10.03, 4.15, 28.27], [-10.14, 1.52, 27.64]], "largest_force_eV_per_A": 0.057}, "notes_on_the_results": {"warnings": ["Alone, the slab of ScAlN₂ has states deep in its gap, as a face that isn't fully reconstructed does. Its bare levels, the dipole and the work may therefore be far from a real surface's, and so may the line-up where the crystals hardly bond.", "The joined cell has rearranged, moving an atom of Ge in GeSe by 1.8 Å, and another search could end elsewhere.", "The calculated cell of GeSe differs in shape from its measured one by over 5%, so the fit and the strains may not be the real crystal's."]}, "run_times": ["structure search with the learned potential PET-MAD and D3 (244 atoms): 643 s on 16 vCPUs (Intel Xeon).", "r²SCAN+rVV10 potentials and edges of a bulk crystal in our DFT code, 2 runs (8 atoms): 4 to 7 s each on 16 vCPUs (AMD EPYC).", "HSE06 band edges of a bulk crystal in our DFT code, 2 runs (8 atoms): 5 to 10 s each on 16 vCPUs (AMD EPYC).", "r²SCAN+rVV10 relaxation of a slab in our DFT code, 5 runs (100 to 244 atoms): 111 to 2,814 s each on 16 vCPUs (AMD EPYC).", "r²SCAN+rVV10 single point of a slab in our DFT code, 5 runs (100 to 244 atoms): 54 to 823 s each on 16 vCPUs (AMD EPYC, Intel Xeon)."]}